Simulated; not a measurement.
{"material": "amorphous SiO₂/largely crystalline HfO₂ with an oxide layer of 75% Ac and 25% Mg", "family": "dipole layers between amorphous silica and largely crystalline hafnia", "design": {"dopant": "Mg", "codopant": "Ac", "share": 75}, "added_cations_1e14_per_cm2": {"Ac": 5.44, "Mg": 1.81}, "method": "Learned potentials made this structure. NEP89 quenched the two films, and PET-MAD relaxed them, and then, with every mass set to 25 u, melted the middle of the stack at 5000 K, held it at 3200 K for 4.5 ps, cooled it to 1400 K in 9 ps and then to 100 K, and relaxed it. r²SCAN at 500 eV (PAW, Γ point, dipole correction) then relaxed it for up to 12 steps, towards 0.12 eV/Å. Atoms tagged 0 stayed where the potentials put them, and those tagged 2 moved as one body. The undoped stacks' and crystalline oxides' values were calculated beforehand in the DFT code, with the same PAW files. A threshold shift is the vacuum step of a blank, which is the same stack with a layer of HfO₂, less this stack's.", "check_against_measurements": "This method missed its check: for six elements, differences between mean shifts were 0.32 V off, where 0.25 was allowed and predicting no change gives 0.44. That supports a large change's direction, and not its size. The other quantities are unchecked. No measured shift was compared for Ac.", "limits": "There is no silicon channel, gate metal or fixed charge, and the layer was put at the interface by hand. The potentials have no explicit long-range electrostatics. PET-MAD's energies favour large dipoles more than r²SCAN's do, so it probably exaggerates differences between layers. The slab's free faces can set its gap. The melt's height is fixed by an assumed volume for each oxide, which the added thickness mostly repeats.", "note": "This is one small glass. Its step scatters from glass to glass by 0.6 to 1.2 V, depending on the layer, so only the mean of many is a prediction. A state's shares are as the DFT code divides it among the atoms, and another division would give other shares.", "zero_of_the_shifts": "The blank only adds HfO₂ to HfO₂, which should shift nothing, yet its vacuum step lies 0.26 ± 0.05 V from that of the stack with no layer, for an unknown cause. So the zero of these shifts is unsure by about that much, and those from the blank were mostly more negative than the measured ones.", "threshold_shift_of_all_cells_V": {"mean": -0.437, "standard_error": 0.076, "cells": 127, "mean_from_the_stack_with_no_layer": -0.168}, "r2SCAN": {"vacuum_step_hafnia_less_silica_eV": -0.664, "slab_gap_eV": 3.989, "highest_filled_state_shares": {"Si": 0.0, "O": 0.94, "Hf": 0.03, "Ac": 0.02, "Mg": 0.0}, "lowest_empty_state_shares": {"Si": 0.0, "O": 0.43, "Hf": 0.54, "Ac": 0.03, "Mg": 0.0}, "threshold_shift_V": -0.864, "largest_force_left_eV_per_angstrom": 0.075, "dopants": {"Ac": {"effective_coordination_number": 6.14, "oxygen_bond_angstrom": 2.548, "share_of_its_oxygens_on_Si": 0.5, "share_of_its_oxygens_on_Hf": 0.53}, "Mg": {"effective_coordination_number": 3.93, "oxygen_bond_angstrom": 1.962, "share_of_its_oxygens_on_Si": 0.71, "share_of_its_oxygens_on_Hf": 0.43}}, "Si_O_Si_bridges": 40, "oxygens_on_one_Si": 16, "O_O_bonds": 0}, "structure_from_the_learned_potentials": {"cell_angstrom": [10.5, 10.5, 29.0], "elements": "Si O O O O O O O O O Si O Si O O Si Si Si O O O O Si O O O O O Si O O Si O O O Si Si O O O O O O O O Si O Si O O Si Si Si O Si Si Si Si O O Si O O Si O O O Si O O Si O O O Hf Hf Hf O O Hf Hf O O O O Hf O O O Hf O O Hf O O O Hf O O Hf Hf Hf O Hf O O O O Hf O Hf O O O Hf Hf O O O O Hf O Hf O Hf O O O O Hf O O O O O O O Hf O O O O Hf Hf O Ac O O Ac O Mg O O Ac Ac Mg O O O Ac O O Ac", "tags": "1011111110001011000010010010010011111100010010001011111110001100110001112112111111112222111212121212212112212222211121222121221212221121112112221111111111111111111", "positions_angstrom": [[6.901, 4.442, 11.422], [1.604, 3.578, 8.424], [9.07, 1.452, 9.571], [10.025, 3.776, 10.07], [5.88, 4.867, 12.576], [7.909, 9.672, 9.617], [6.547, 10.071, 12.115], [6.16, 4.731, 9.976], [4.815, 8.92, 10.44], [5.848, 6.997, 8.787], [1.526, 3.075, 6.891], [8.261, 9.441, 5.16], [9.168, 2.569, 10.751], [1.726, 1.472, 6.826], [8.252, 5.378, 11.676], [10.413, 8.964, 11.785], [8.939, 3.014, 5.806], [4.393, 4.19, 6.833], [9.164, 0.213, 7.283], [5.529, 4.785, 5.775], [4.875, 0.996, 10.681], [5.599, 0.946, 5.989], [9.341, 0.075, 5.665], [0.998, 3.686, 14.079], [7.541, 5.536, 7.344], [2.897, 3.779, 6.228], [0.282, 7.836, 18.236], [0.413, 10.182, 5.404], [8.28, 0.438, 8.604], [2.453, 7.085, 12.17], [4.138, 5.215, 8.066], [7.196, 8.347, 5.792], [1.376, 5.524, 10.246], [7.416, 7.823, 11.468], [0.51, 9.517, 10.345], [1.919, 2.704, 15.054], [1.702, 9.264, 9.235], [5.282, 0.67, 18.24], [1.435, 9.415, 7.644], [3.192, 10.084, 5.755], [8.231, 4.339, 5.103], [2.021, 3.099, 10.942], [5.116, 2.912, 7.529], [6.744, 0.899, 8.318], [8.543, 6.759, 9.418], [7.1, 5.345, 5.785], [7.702, 2.66, 6.83], [7.386, 6.855, 8.288], [2.738, 10.425, 9.757], [7.171, 6.848, 5.104], [1.145, 3.947, 9.928], [5.037, 5.7, 9.316], [5.301, 0.626, 12.257], [7.643, 2.994, 11.21], [4.394, 10.217, 9.642], [8.612, 6.77, 11.019], [7.681, 9.426, 11.186], [1.708, 10.411, 6.387], [7.702, 8.119, 7.322], [9.097, 1.572, 5.014], [10.044, 8.017, 16.73], [0.481, 9.271, 16.249], [4.488, 10.1, 7.984], [6.295, 1.896, 7.127], [2.255, 7.794, 9.516], [10.009, 7.374, 11.622], [5.653, 8.899, 5.81], [4.717, 10.113, 6.375], [10.487, 3.394, 6.317], [4.023, 10.362, 12.912], [2.466, 6.624, 10.618], [4.014, 6.107, 10.497], [4.641, 5.976, 23.985], [8.559, 6.194, 19.406], [4.456, 7.277, 16.515], [6.08, 9.479, 22.459], [1.293, 2.172, 18.353], [6.13, 5.984, 16.699], [3.493, 5.99, 15.302], [9.443, 0.465, 20.028], [4.638, 7.97, 19.815], [2.909, 2.247, 19.583], [7.986, 3.875, 18.747], [0.438, 6.012, 20.44], [2.2, 5.978, 23.934], [0.83, 2.478, 22.454], [9.892, 9.477, 23.985], [4.965, 0.728, 22.168], [1.305, 2.922, 16.516], [7.386, 1.469, 14.893], [0.183, 0.497, 18.444], [10.214, 7.728, 22.171], [7.2, 9.655, 17.898], [4.966, 7.726, 22.172], [7.977, 0.988, 18.664], [10.216, 4.228, 22.169], [1.74, 9.495, 18.066], [2.2, 2.478, 23.927], [5.672, 9.611, 20.403], [8.746, 4.226, 23.562], [6.083, 2.477, 22.464], [9.761, 4.399, 19.847], [9.892, 5.977, 23.985], [9.759, 7.712, 20.006], [8.428, 9.193, 19.622], [4.966, 4.226, 22.171], [2.241, 0.725, 21.972], [0.859, 4.161, 18.744], [0.831, 5.978, 22.459], [2.2, 9.481, 23.932], [3.493, 4.225, 23.56], [7.451, 2.48, 23.941], [7.494, 4.223, 21.978], [5.006, 8.334, 14.9], [6.74, 5.58, 18.573], [6.502, 2.41, 18.422], [7.493, 0.733, 21.978], [3.188, 9.454, 19.564], [7.492, 7.727, 21.977], [4.641, 9.476, 23.983], [3.494, 0.726, 23.557], [10.297, 2.402, 20.253], [6.08, 5.976, 22.461], [8.518, 8.438, 17.004], [3.495, 7.726, 23.561], [7.45, 9.481, 23.932], [0.395, 9.457, 20.401], [2.243, 4.229, 21.973], [5.725, 2.222, 20.335], [8.745, 7.727, 23.561], [9.894, 2.476, 23.982], [10.214, 0.727, 22.167], [6.771, 10.387, 16.068], [5.675, 6.167, 20.245], [4.641, 2.475, 23.986], [9.276, 1.073, 14.679], [1.721, 1.164, 14.488], [4.312, 0.734, 19.995], [7.451, 5.978, 23.934], [10.291, 6.787, 15.735], [5.34, 4.111, 18.454], [2.243, 7.727, 21.977], [0.83, 9.478, 22.457], [8.746, 0.727, 23.562], [6.3, 2.438, 16.369], [4.873, 7.825, 12.576], [5.8, 8.183, 18.156], [0.809, 9.348, 13.039], [1.417, 6.106, 14.254], [3.514, 2.915, 14.962], [9.675, 2.844, 13.81], [2.505, 0.735, 17.452], [9.038, 9.789, 11.963], [5.588, 4.288, 14.915], [1.898, 1.114, 11.998], [0.253, 10.373, 14.721], [3.107, 8.792, 16.755], [7.878, 3.352, 14.394], [5.862, 1.598, 13.432], [4.205, 0.274, 15.742], [9.996, 2.047, 12.024], [3.628, 6.754, 18.505], [3.312, 4.667, 19.679]]}, "structure_after_r2SCAN": {"cell_angstrom": [10.5, 10.5, 29.0], "elements": "Si O O O O O O O O O Si O Si O O Si Si Si O O O O Si O O O O O Si O O Si O O O Si Si O O O O O O O O Si O Si O O Si Si Si O Si Si Si Si O O Si O O Si O O O Si O O Si O O O Hf Hf Hf O O Hf Hf O O O O Hf O O O Hf O O Hf O O O Hf O O Hf Hf Hf O Hf O O O O Hf O Hf O O O Hf Hf O O O O Hf O Hf O Hf O O O O Hf O O O O O O O Hf O O O O Hf Hf O Ac O O Ac O Mg O O Ac Ac Mg O O O Ac O O Ac", "tags": "1011111110001011000010010010010011111100010010001011111110001100110001112112111111112222111212121212212112212222211121222121221212221121112112221111111111111111111", "positions_angstrom": [[6.858, 4.398, 11.362], [1.604, 3.578, 8.424], [9.101, 1.467, 9.51], [10.002, 3.79, 10.046], [5.788, 4.853, 12.448], [7.906, 9.669, 9.596], [6.568, 10.162, 12.096], [6.179, 4.699, 9.887], [4.907, 8.908, 10.413], [5.848, 6.997, 8.787], [1.526, 3.075, 6.891], [8.261, 9.441, 5.16], [9.143, 2.572, 10.705], [1.726, 1.472, 6.826], [8.198, 5.335, 11.647], [10.391, 8.871, 11.732], [8.939, 3.014, 5.806], [4.393, 4.19, 6.833], [9.164, 0.213, 7.283], [5.529, 4.785, 5.775], [4.84, 0.996, 10.58], [5.599, 0.946, 5.989], [9.341, 0.075, 5.665], [0.884, 3.689, 13.889], [7.541, 5.536, 7.344], [2.897, 3.779, 6.228], [-0.058, 7.702, 17.946], [0.413, 10.182, 5.404], [8.28, 0.438, 8.604], [2.39, 7.203, 11.994], [4.138, 5.215, 8.066], [7.196, 8.347, 5.792], [1.333, 5.552, 10.184], [7.362, 7.809, 11.448], [0.495, 9.339, 10.27], [1.68, 2.666, 14.909], [1.72, 9.166, 9.199], [4.926, 0.577, 17.962], [1.435, 9.415, 7.644], [3.192, 10.084, 5.755], [8.231, 4.339, 5.103], [2.019, 3.15, 10.932], [5.116, 2.912, 7.529], [6.744, 0.899, 8.318], [8.541, 6.761, 9.415], [7.1, 5.345, 5.785], [7.702, 2.66, 6.83], [7.386, 6.855, 8.288], [2.735, 10.317, 9.754], [7.171, 6.848, 5.104], [1.122, 3.968, 9.919], [5.045, 5.691, 9.306], [5.226, 0.608, 12.151], [7.601, 2.959, 11.123], [4.398, 10.172, 9.628], [8.547, 6.742, 11.023], [7.636, 9.412, 11.164], [1.708, 10.411, 6.387], [7.702, 8.119, 7.322], [9.097, 1.572, 5.014], [9.681, 7.883, 16.446], [0.094, 9.156, 15.99], [4.488, 10.1, 7.984], [6.295, 1.896, 7.127], [2.349, 7.709, 9.317], [9.956, 7.28, 11.66], [5.653, 8.899, 5.81], [4.717, 10.113, 6.375], [10.487, 3.394, 6.317], [3.959, 10.308, 12.77], [2.475, 6.616, 10.506], [4.005, 6.049, 10.48], [4.162, 5.875, 23.7], [8.189, 6.091, 19.13], [4.162, 7.244, 16.259], [5.601, 9.378, 22.173], [0.89, 2.036, 18.081], [5.844, 5.948, 16.465], [3.402, 6.071, 14.811], [9.07, 0.355, 19.736], [4.249, 7.872, 19.52], [2.508, 2.132, 19.307], [7.626, 3.771, 18.497], [0.047, 5.912, 20.159], [1.721, 5.877, 23.649], [0.351, 2.377, 22.168], [9.413, 9.376, 23.7], [4.486, 0.628, 21.882], [0.812, 2.769, 16.254], [7.231, 1.441, 14.697], [-0.211, 0.361, 18.159], [9.735, 7.627, 21.885], [6.874, 9.549, 17.624], [4.488, 7.626, 21.887], [7.602, 0.89, 18.429], [9.737, 4.128, 21.884], [1.393, 9.372, 17.734], [1.721, 2.377, 23.641], [5.254, 9.519, 20.134], [8.267, 4.125, 23.277], [5.604, 2.376, 22.178], [9.404, 4.301, 19.536], [9.413, 5.876, 23.7], [9.401, 7.607, 19.683], [8.054, 9.088, 19.361], [4.487, 4.125, 21.886], [1.762, 0.624, 21.686], [0.505, 4.046, 18.473], [0.352, 5.878, 22.174], [1.721, 9.38, 23.647], [3.015, 4.124, 23.274], [6.972, 2.379, 23.656], [7.015, 4.122, 21.693], [4.872, 8.433, 14.852], [6.376, 5.487, 18.319], [6.152, 2.322, 18.18], [7.014, 0.632, 21.693], [2.798, 9.337, 19.283], [7.014, 7.626, 21.692], [4.162, 9.376, 23.697], [3.015, 0.625, 23.272], [9.924, 2.296, 19.98], [5.601, 5.875, 22.176], [8.155, 8.262, 16.775], [3.016, 7.625, 23.275], [6.971, 9.38, 23.647], [-0.002, 9.344, 20.134], [1.765, 4.128, 21.688], [5.262, 2.154, 20.061], [8.266, 7.626, 23.276], [9.415, 2.375, 23.697], [9.735, 0.626, 21.882], [6.586, 10.35, 15.836], [5.268, 6.056, 19.98], [4.162, 2.374, 23.7], [9.112, 1.03, 14.53], [1.566, 1.133, 14.292], [3.903, 0.626, 19.68], [6.972, 5.878, 23.649], [9.94, 6.664, 15.454], [4.993, 4.022, 18.124], [1.764, 7.626, 21.691], [0.352, 9.377, 22.172], [8.267, 0.626, 23.276], [6.083, 2.346, 16.161], [4.796, 7.75, 12.603], [5.432, 8.127, 17.903], [0.784, 9.28, 12.97], [1.141, 6.142, 13.95], [3.268, 2.87, 15.047], [9.552, 2.818, 13.757], [2.139, 0.631, 17.208], [9.03, 9.716, 11.904], [5.341, 4.207, 14.754], [1.826, 1.076, 11.859], [0.082, 10.347, 14.53], [2.732, 8.688, 16.434], [7.732, 3.321, 14.26], [5.649, 1.672, 13.293], [3.981, 0.266, 15.524], [9.942, 2.021, 11.971], [3.28, 6.659, 18.201], [2.976, 4.532, 19.425]]}, "run_times": ["melt and quench of 2 cells with the learned potential PET-MAD, 64 runs (163 atoms): 2,132 to 4,833 s each on 4 vCPUs (AMD EPYC, Intel Xeon).", "r²SCAN relaxation, 127 runs (163 atoms): 269 to 2,180 s each on 16 vCPUs (AMD EPYC, Intel Xeon).", "HSE06 single point, 4 runs (163 atoms): 701 to 1,604 s each on 16 vCPUs (AMD EPYC, Intel Xeon)."]}